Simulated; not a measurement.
{"step": "MoCp(CO)2(NO)* → Mo(cyclo[CCHCHCHCH])(CO)2(NO)* + H*", "covered_by": "H*, 18 in the cell, or 10.8 a nm²", "abbreviations": {"Cp": "cyclopentadienyl, C5H5"}, "face": "Mo(321)", "about": "Part of a network of reactions for the thermal atomic layer deposition of Mo on itself. The slab was cut from the crystal at rev-vdW-DF2's lattice (a = 3.149 Å), and is 8.2 Å thick, with its lowest 45% of atoms held. It has narrow (110) terraces, between close-packed steps. In rev-vdW-DF2's tests of this slab with Cl, CO and an adatom, a finer k-mesh than the energies' moved an energy of adsorption by up to 0.02 eV (0.9%), a wider cell (where the site was the same) by 0.010 eV (0.5%), and more held layers by 0.007 eV (0.4%), where the percentages are of those energies' mean size.", "method": "Plane-wave PAW DFT in our DFT code. rev-vdW-DF2 made the structures and vibrations, from starts that learned potentials proposed, and r²SCAN+rVV10, optB88-vdW and RPBE are single points on those structures. optB88-vdW is close kin to rev-vdW-DF2, so their agreement shows little. RPBE has no dispersion, so it binds large fragments too weakly, to the slab and to each other. A star marks what is adsorbed. Energies are electronic, with no zero-point energy unless they say so. PET-MAD ran with D3 dispersion. The slab is Mo99, with its lowest 45 atoms held, in a cell of 1.67 nm² by 25 Å, with a dipole correction. Its k-mesh is 2×2 shifted for structures and 2×2 shifted for energies, which are extrapolated from a Gaussian smearing of 0.2 eV. Each energy had a search for lower electronic states. rev-vdW-DF2's also tested for a magnet, and the other methods have spin only where it found one. In a bond or a structure the slab's atoms are marked (s) and the layer's (l), and z is from the slab's highest atom under the layer alone. Atoms count as bonded within 1.22 times the sum of their covalent radii plus 0.1 Å, and hollows of different stacking aren't told apart. Wavenumbers are with the slab held still, so by the reduced mass the stretch of a bond to one of its atoms is too low, by up to about half where that atom is much the lighter. The layer is held still too, so the stretch of a heavy atom's bond to one of its light atoms can be several times too low. The layer's copies are spectators, and whatever the equation names is added to them. Every structure has that same count, which stay whole on the slab but are arranged anew, and its energy is taken against the layer alone, as its own search arranged it, which needn't be the lowest way. What is added can squeeze the spectators into the rest of a small cell, which can cost more than on a wide face at this coverage. Only a metal atom that is added, bare or in a complex, may bond to spectators, and not if one of its ligands is their like. Any other bond to one counts as another species, and so as another step. Whether such a layer would form, or last at a process's temperature, isn't tested here. Each reactant and product is at its lowest found, in a cell of its own with the whole layer. But MoCp(CO)2(NO)* was sought by landing the free molecule, so a lower form may lie behind a barrier. A path may pass through such a form, and the values still count from the given one.", "the_layer_alone_in_rev-vdW-DF2": {"copies_by_their_bonds": {"H to 2 Mo": 9, "H to 3 Mo": 9}}, "search": "The learned potential PET-MAD began 18 scans and 40 guesses with the bonds half made, tried tops in 112 further arrangements of the spectators, and refined the lowest. DFT tried 3 of its lowest paths, and a lower one may exist. Moves between sites, of the spectators too, are taken to be faster than the step.", "known_errors": ["Against 15 barriers of small molecules on Ru, Rh, Ir and NiAl, derived from measurements (three are those of functionals that match molecular beams, one of them RPBE), the mean absolute error was 0.41 eV (46% of the mean size) in rev-vdW-DF2, 0.50 (55%) in r²SCAN+rVV10, 0.35 (39%) in optB88-vdW and 0.16 (18%) in RPBE. On average rev-vdW-DF2 put the 7 from the gas 0.56 eV (77%) too low, the 5 splittings on the surface 0.29 eV (31%) too low and the 3 recombinations 0.28 eV (22%) too high. In rev-vdW-DF2, 29 differences between them of over 0.2 eV (0.87 on average) were 58% off, and 86% had the right sign. So rev-vdW-DF2 missed our pass mark (0.2 eV and 25%, with differences under 50% off and 85% right in sign). RPBE met it. Trends between faces are barely tested. No measured case had a halogen, a precursor or a large ligand, or was on Mo or a silicide.", "In all 26 whole reactions that were checked against tabulated enthalpies (of metal halides, carbonyls and RuO₄), all four methods put the way from the gaseous precursor to the film too far uphill, by a mean 1.6 to 1.9 eV a molecule (47% to 57% of the mean size). Their spread doesn't show this error, and how it's shared among the steps is unknown.", "That check is of clean faces. Among spectators only two values were checked, water's binding among O on Ru and CO's barrier to burning among O on Rh (with 0.44 of a layer, against the measured 0.5), and the mean absolute error was 0.18 eV (20% of the mean size) in rev-vdW-DF2, 0.33 (37%) in r²SCAN+rVV10, 0.18 (21%) in optB88-vdW and 0.27 (30%) in RPBE. These are too few for a pass.", "A lower arrangement may exist. A fragment that is no step's reactant has seldom had such a start.", "Of 161 random states and tops on covered faces, a search twice as long from another seed found one lower by over 0.1 eV for 29 (18%), by 1.12 eV at most, and only a higher one for 25. It found one for 1 of the 2 that had none.", "In 14 random cases with no spin in the narrower cells, VASP's r²SCAN+rVV10 gave the saddles' heights over their two ends within 0.008 eV of this program's on average (1.0% of their mean size), and 0.04 eV at worst."], "outcome": "The top is a saddle that was converged on DFT's forces, with a negative curvature along its mode. DFT relaxations from its two sides gave the structures before and after it. Those could stop at 0.05 eV/Å, so either may be a shelf and no true minimum.", "top_above_the_reactants_eV": {"covered": {"rev-vdW-DF2": 1.48, "r²SCAN+rVV10": 1.5, "optB88-vdW": 1.74, "RPBE": 1.75, "range": "0.27 eV, 17% of their mean size (0.26 eV without RPBE)"}, "clean": {"rev-vdW-DF2": 1.18, "r²SCAN+rVV10": 1.33, "optB88-vdW": 1.32, "RPBE": 1.38}}, "top_above_the_free_molecule_eV": {"covered": {"rev-vdW-DF2": -3.31, "r²SCAN+rVV10": -3.8, "optB88-vdW": -2.66, "RPBE": 0.35, "range": "4.15 eV, 164% of their mean size (1.14 eV without RPBE)", "signs": "differ, but only by RPBE's"}, "clean": {"rev-vdW-DF2": -5.13, "r²SCAN+rVV10": -5.75, "optB88-vdW": -4.75, "RPBE": -1.9}}, "rise_of_the_top_from_the_clean_face_eV": {"rev-vdW-DF2": 1.83, "r²SCAN+rVV10": 1.95, "optB88-vdW": 2.09, "RPBE": 2.24, "range": "0.41 eV, 20% of their mean size (0.26 eV without RPBE)", "signs": "agree"}, "entrance": "PET-MAD pressed the molecule through the layer onto the slab and lifted it off in several ways, and DFT relaxed only the highest point of the lowest one or two, with the height of its centre held and springs that keep its bonds from stretching far, which can raise it. A point whose layer then moved by over 0.8 Å is passed over, so the easiest way in may be lower. It lay 3.6 Å from the slab, and at -0.45 eV against the free molecule in rev-vdW-DF2. So no clear barrier over the gas was seen, but the potential may hide one further in.", "rates": {"about": "By transition-state theory, at kT/h over the highest in free energy of the top and the two sides, with no tunnelling, diffusion or count of equivalent paths. Where two fragments meet, a constant is per site, and is to be multiplied by both coverages. The adsorbate's atoms vibrate harmonically on a rigid slab, with imaginary modes and those under 50 cm⁻¹ raised to that, which understates the entropy of what is loosely bound. They leave out the layer's own vibrations and the entropy of its arrangements. The products apart have no energy here, so no rise to them is counted.", "°C": [200, 300, 400], "forward": {"rev-vdW-DF2_zero_point_change_to_the_top_eV": -0.18, "rev-vdW-DF2_prefactor_over_the_top_at_300_°C_per_s": "1.4e+12", "log10_rate_constant_per_s": {"rev-vdW-DF2": [-1.7, 0.7, 2.5], "r²SCAN+rVV10": [-2.0, 0.5, 2.2], "optB88-vdW": [-4.5, -1.6, 0.5], "RPBE": [-4.7, -1.7, 0.4], "range": [3.0, 2.4, 2.1], "range_without_RPBE": [2.8, 2.3, 2.0]}}, "from_the_gas": {"about": "Of an ideal gas that is trapped at every collision, and then either leaves or takes this step, on 15 sites a nm². It assumes a free way to where the path begins, which may be a ready hole in the layer, so the real chance may be orders of magnitude lower.", "collisions_per_site_and_s_at_10_Pa": [5100.0, 4700.0, 4300.0], "log10_chance_per_collision_if_the_way_in_is_free": {"rev-vdW-DF2": [0.0, 0.0, 0.0], "r²SCAN+rVV10": [0.0, 0.0, 0.0], "optB88-vdW": [0.0, 0.0, 0.0], "RPBE": [-10.8, -10.5, -10.3], "range": [10.8, 10.5, 10.3], "range_without_RPBE": [0.0, 0.0, 0.0]}}}, "in_rev-vdW-DF2": {"apart": {"MoCp(CO)2(NO)*": "Mo to 5 Mo; C to 3 Mo; O to 2 Mo (×2); C to 4 Mo; O to 3 Mo; N to 3 Mo", "H*": "H to 2 Mo"}, "along_the_path": {"before": {"eV_against_the_top_on_the_structures_mesh": -1.44, "parting_C2–H3_Å": 1.09, "bonded": "Mo to 5 Mo; C to 3 Mo; O to 2 Mo (×2); C to 4 Mo; O to 3 Mo; N to 3 Mo"}, "top": {"eV_against_the_top_on_the_structures_mesh": 0.0, "parting_C2–H3_Å": 1.58, "bonded": "Mo to 5 Mo; C to 1 Mo; H to 1 Mo; C to 3 Mo; O to 2 Mo (×3); C to 4 Mo; N to 3 Mo"}, "after": {"eV_against_the_top_on_the_structures_mesh": -0.47, "parting_C2–H3_Å": 2.33, "bonded": "Mo to 5 Mo; C to 1 Mo; H to 2 Mo; C to 3 Mo; O to 2 Mo (×3); C to 4 Mo; N to 3 Mo"}}, "at_the_top": {"bonds_to_the_slab_Å": {"Mo1–Mo(s)": [2.86, 2.92, 2.94, 2.94, 2.95], "C2–Mo(s)": [2.26], "H3–Mo(s)": [1.8], "C12–Mo(s)": [2.14, 2.16, 2.28], "O13–Mo(s)": [2.16, 2.22], "C14–Mo(s)": [2.15, 2.21, 2.25, 2.43], "O15–Mo(s)": [2.17, 2.19], "N16–Mo(s)": [2.06, 2.11, 2.5], "O17–Mo(s)": [2.13, 2.26]}, "own_bonds_Å": {"Mo1–C2": 2.19, "Mo1–C4": 2.29, "C2–C4": 1.45, "Mo1–C6": 2.37, "C4–C6": 1.42, "Mo1–C8": 2.37, "C6–C8": 1.42, "Mo1–C10": 2.28, "C2–C10": 1.46, "C8–C10": 1.43, "Mo1–C12": 2.26, "C12–O13": 1.39, "Mo1–C14": 2.12, "C14–O15": 1.42, "Mo1–N16": 2.08, "N16–O17": 1.44}, "bader_charge_e": -3.69, "bader_charges_e": {"Mo1": 1.21, "C2": -0.33, "C4": -0.12, "C6": -0.1, "C8": -0.12, "C10": -0.17, "C12": -0.32, "O13": -1.03, "C14": -0.45, "O15": -1.02, "N16": -0.76, "O17": -0.69}, "work_function_eV": {"the_layer_alone": 5.09, "with_it": 4.32}, "wavenumbers_cm-1": "1025i 88 119 157 164 188 223 269 278 291 315 321 332 339 353 372 381 399 432 438 469 480 532 534 576 603 637 745 764 779 799 813 825 845 881 898 921 977 1015 1048 1083 1146 1245 1306 1377 1388 1597 3014 3131 3140 3147", "to_the_nearest_spectators_Å": ["H3–H(l) 1.85", "H11–H(l) 2.35", "O15–H(l) 2.38"], "structure_Å": "Mo1 0.00 0.00 1.19; C2 -0.09 -1.89 2.29; H3 -0.95 -3.04 1.63; C4 -1.13 -1.06 2.87; H5 -2.20 -1.23 2.77; C6 -0.53 0.06 3.50; H7 -1.06 0.90 3.96; C8 0.88 -0.05 3.39; H9 1.62 0.67 3.75; C10 1.17 -1.27 2.69; H11 2.16 -1.72 2.60; C12 1.94 0.82 0.38; O13 3.05 0.57 1.17; C14 -1.47 -1.07 0.10; O15 -2.77 -1.52 0.41; N16 -1.02 1.77 0.79; O17 -2.01 2.60 1.42; Mo(s) 0.14 -0.64 -1.67; Mo(s) -1.90 0.91 -0.86; Mo(s) 0.49 2.28 -0.59; Mo(s) 2.44 -1.25 0.17; Mo(s) 0.05 -2.67 0.18; Mo(s) 2.48 0.77 -1.71; Mo(s) 4.85 0.01 -0.02; Mo(s) -2.28 -2.01 -1.64; Mo(s) -4.29 -0.41 -0.71; Mo(s) -1.49 4.09 -0.01; Mo(s) -3.81 2.60 0.06; H(l) -0.39 -4.52 0.66; H(l) 1.86 -3.09 0.72; H(l) -5.02 -2.20 -0.02"}}, "doubts": ["Some of these results are doubtful; see the notes after them."], "notes_on_the_results": {"doubts": ["In rev-vdW-DF2 1 of 4 starts of MoCp(CO)2(NO)* didn't stay as they were. The lowest of those became MoCpN(CO)2* + O*, 2.82 eV below the given state, which may be short-lived.", "On PET-MAD 11 of 64 starts of MoCp(CO)2(NO)* on the clean face broke up, so it may split as it lands. Its state is only the lowest that stayed whole."]}, "run_times": ["a search for a fragment's layers with the learned potential PET-MAD (139 atoms): 1,909 s on 16 vCPUs (AMD EPYC).", "anneals by molecular dynamics, and relaxations with a learned potential, and not DFT (117 atoms): 124 s on one shared H100.", "relaxations with a learned potential, and not DFT (117 atoms): 2 s on one shared H100.", "rev-vdW-DF2 relaxation of a slab in our DFT code, 4 runs (117 atoms): 101 to 269 s each on 16 vCPUs (AMD EPYC, Intel Xeon).", "rev-vdW-DF2 single point on a slab in our DFT code, with a search for lower electronic states, 4 runs (117 to 134 atoms): 66 to 1,051 s each on 16 vCPUs (AMD EPYC).", "a search for a fragment's poses with the learned potential PET-MAD (116 atoms): 891 s on 16 vCPUs (AMD EPYC).", "a search for a step's saddles with the learned potential PET-MAD, 2 runs (116 to 134 atoms): 1,132 to 4,162 s each on 16 vCPUs (AMD EPYC, Intel Xeon).", "a search for a fragment's poses among spectators with the learned potential PET-MAD (134 atoms): 1,571 s on 16 vCPUs (AMD EPYC).", "rev-vdW-DF2 search for a saddle and its ends in our DFT code, with the learned potential PET-MAD choosing the steps (134 atoms): 3,424 s on 16 vCPUs (AMD EPYC).", "r²SCAN+rVV10 single point on a slab in our DFT code, with a search for lower electronic states, 2 runs (117 to 134 atoms): 314 to 443 s each on 16 vCPUs (AMD EPYC).", "optB88-vdW single point on a slab in our DFT code, with a search for lower electronic states, 2 runs (117 to 134 atoms): 72 to 111 s each on 16 vCPUs (AMD EPYC, Intel Xeon).", "RPBE single point on a slab in our DFT code, with a search for lower electronic states, 2 runs (117 to 134 atoms): 57 to 104 s each on 16 vCPUs (AMD EPYC, Intel Xeon).", "rev-vdW-DF2 force constants of an adsorbate by finite differences in our DFT code, 3 runs (134 atoms): 1,062 to 1,601 s each on 16 vCPUs (AMD EPYC, Intel Xeon)."]}